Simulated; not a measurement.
{"series": "Hf0.75Zr0.25O2 with 2n Gd on cation sites and n anion vacancies, in a cell of 32 formula units, stress-free", "what_changes": "the number n", "about": "These values are gathered from the members' own records, and the series may have further members that aren't given here. A pair of members is compared in the methods that have both. The methods disagree on it if two put it in opposite orders, each by more than any stated margin, and it's otherwise too close to tell if one is within that margin. Signs are counted likewise. A percentage is null where the mean size is within the margin. Agreement between methods doesn't show that they're right.", "quantities": [{"quantity": "the monoclinic (P2₁/c) phase's energy over the polar phase's, in meV per formula unit", "methods_and_checks": ["DFT, from structures that the learned potential PET-MAD proposed. Each semilocal functional has its own relaxations, and any other method is a single point on those of r²SCAN+rVV10. The nearest checks against measurements follow, for r²SCAN+rVV10. The tetragonal phase's energy over the monoclinic's at 0 K, against the heats of that change in hot HfO2 and ZrO2: 28% too high on 2 values (mark 30%); the change is 98% off. This missed our marks. Whether the dopants with which one lab found a high remanent polarisation (Y, La, Sr, Ba, Nd, Sm and Er) favour polar over monoclinic HfO2, at 6.25%, more than those with a low one (Al, Ga, In, Mg, Co and Ni): 42 of 42 pairs go the right way. This met our marks. The order within either group wasn't tested. Which way HfO2's phases move with more Y, Sr, Ba, Mg or Ce, against experiment: 5 of 6 go the right way. This met our marks. The wrong one is Mg's."], "members": [{"member": "n = 0 (Hf24Zr8O64)", "r²SCAN+rVV10": -41.5, "r²SCAN": -58.7, "PBEsol": -58.6, "LDA": -46.8, "HSE06": -67.5}, {"member": "n = 1 (Hf23Zr7Gd2O63)", "r²SCAN+rVV10": -28.0, "r²SCAN": -46.5, "PBEsol": -46.1, "LDA": -32.6, "HSE06": -58.1}, {"member": "n = 2 (Hf21Zr7Gd4O62)", "r²SCAN": -28.4, "PBEsol": -27.7, "LDA": -14.6, "HSE06": -37.8}]}, {"quantity": "the tetragonal (P4₂/nmc) phase's energy over the polar phase's, in meV per formula unit", "methods_and_checks": ["DFT, from structures that the learned potential PET-MAD proposed. Each semilocal functional has its own relaxations, and any other method is a single point on those of r²SCAN+rVV10. The nearest checks against measurements follow, for r²SCAN+rVV10. The tetragonal phase's energy over the monoclinic's at 0 K, against the heats of that change in hot HfO2 and ZrO2: 28% too high on 2 values (mark 30%); the change is 98% off. This missed our marks. Whether the dopants with which one lab found a high remanent polarisation (Y, La, Sr, Ba, Nd, Sm and Er) favour polar over monoclinic HfO2, at 6.25%, more than those with a low one (Al, Ga, In, Mg, Co and Ni): 42 of 42 pairs go the right way. This met our marks. The order within either group wasn't tested. Which way HfO2's phases move with more Y, Sr, Ba, Mg or Ce, against experiment: 5 of 6 go the right way. This met our marks. The wrong one is Mg's."], "members": [{"member": "n = 0 (Hf24Zr8O64)", "r²SCAN+rVV10": 67.5, "r²SCAN": 69.4, "PBEsol": 62.8, "LDA": 53.7, "HSE06": 65.6}, {"member": "n = 1 (Hf23Zr7Gd2O63)", "r²SCAN+rVV10": 30.5, "r²SCAN": 35.0, "PBEsol": 27.7, "LDA": 13.2, "HSE06": 30.6}, {"member": "n = 2 (Hf21Zr7Gd4O62)", "note": "In r²SCAN+rVV10 the tetragonal cell is nearer to the cubic phase than to the tetragonal one. Its own record lists a doubt. Of the Hf and Zr that could have eight bonds in the tetragonal cell, fewer keep them in r²SCAN (38%) than in r²SCAN+rVV10 (81%). So that cell has distorted there, and part of the difference between the functionals is one of structure.", "PBEsol": -6.0, "LDA": -23.4, "HSE06": -2.3}]}, {"quantity": "the polar phase's gap, in eV", "methods_and_checks": ["DFT, from structures that the learned potential PET-MAD proposed. Each semilocal functional has its own relaxations, and any other method is a single point on those of r²SCAN+rVV10. The gap counts a defect's level. The nearest checks against measurements follow. The HSE06 gap, against a film of Hf0.5Zr0.5O2: 6% too high on 1 value (mark 10%). This met our marks."], "members": [{"member": "n = 0 (Hf24Zr8O64)", "r²SCAN+rVV10": 4.68, "r²SCAN": 4.67, "PBEsol": 4.12, "LDA": 4.14, "HSE06": 5.82}, {"member": "n = 1 (Hf23Zr7Gd2O63)", "r²SCAN+rVV10": 3.83, "r²SCAN": 3.9, "PBEsol": 3.42, "LDA": 3.38, "HSE06": 4.93}, {"member": "n = 2 (Hf21Zr7Gd4O62)", "r²SCAN+rVV10": 4.24, "r²SCAN": 4.29, "PBEsol": 3.8, "LDA": 3.79, "HSE06": 5.38}], "agreement": {"margin": 0.03, "all methods": {"on_each_member's_sign": {"agree": 3, "disagree": 0}, "on_each_pair's_order": {"agree": 3, "disagree": 0}}, "r²SCAN against r²SCAN+rVV10": {"on_each_member's_sign": {"agree": 3, "disagree": 0}, "on_each_pair's_order": {"agree": 3, "disagree": 0}, "mean_difference": 0.0367, "mean_absolute_difference_as_percent_of_the_mean_size": 1.0, "mean_absolute_difference_in_changes_between_members_as_percent_of_their_mean_size": 9.4}, "PBEsol against r²SCAN+rVV10": {"on_each_member's_sign": {"agree": 3, "disagree": 0}, "on_each_pair's_order": {"agree": 3, "disagree": 0}, "mean_difference": -0.47, "mean_absolute_difference_as_percent_of_the_mean_size": 11.1, "mean_absolute_difference_in_changes_between_members_as_percent_of_their_mean_size": 17.6}, "LDA against r²SCAN+rVV10": {"on_each_member's_sign": {"agree": 3, "disagree": 0}, "on_each_pair's_order": {"agree": 3, "disagree": 0}, "mean_difference": -0.48, "mean_absolute_difference_as_percent_of_the_mean_size": 11.3, "mean_absolute_difference_in_changes_between_members_as_percent_of_their_mean_size": 10.6}, "HSE06 against r²SCAN+rVV10": {"on_each_member's_sign": {"agree": 3, "disagree": 0}, "on_each_pair's_order": {"agree": 3, "disagree": 0}, "mean_difference": 1.13, "mean_absolute_difference_as_percent_of_the_mean_size": 26.5, "mean_absolute_difference_in_changes_between_members_as_percent_of_their_mean_size": 4.7}}}, {"quantity": "the barrier to uniform reversal by the tetragonal structure, in meV per formula unit", "methods_and_checks": ["DFT, from structures that the learned potential PET-MAD proposed. Each semilocal functional has its own relaxations, and any other method is a single point on those of r²SCAN+rVV10. A barrier is its top over the starting state, so it leaves out the larger climb from any lower structure on the way. Barriers have no measured values. The nearest checks against measurements follow, for r²SCAN+rVV10. The steepest slope of a uniform reversal's energy against its polarisation, on the route where it's least, against the coercive fields along c of (111) HfO2 films with Ce, Y or Zr: 7.7 times as large on 5 values (mark 50%). This missed our marks. Films switch by nuclei and moving walls."], "members": [{"member": "n = 0 (Hf24Zr8O64)", "r²SCAN+rVV10": 73.4, "r²SCAN": 72.5, "PBEsol": 69.1, "LDA": 67.3, "HSE06": 69.7}, {"member": "n = 1 (Hf23Zr7Gd2O63)", "r²SCAN+rVV10": 59.6, "r²SCAN": 59.0, "PBEsol": 55.4, "LDA": 50.2, "HSE06": 56.1}, {"member": "n = 2 (Hf21Zr7Gd4O62)", "note": "Its own record lists a doubt. In LDA, the reversed state of the route by the tetragonal structure relaxed to a structure nearer to the tetragonal phase.", "r²SCAN+rVV10": 39.9, "r²SCAN": 41.7, "PBEsol": 36.7, "HSE06": 38.2}], "agreement": {"margin": 2.0, "all methods": {"on_each_member's_sign": {"agree": 3, "disagree": 0}, "on_each_pair's_order": {"agree": 3, "disagree": 0}}, "r²SCAN against r²SCAN+rVV10": {"on_each_member's_sign": {"agree": 3, "disagree": 0}, "on_each_pair's_order": {"agree": 3, "disagree": 0}, "mean_difference": 0.1, "mean_absolute_difference_as_percent_of_the_mean_size": 1.9, "mean_absolute_difference_in_changes_between_members_as_percent_of_their_mean_size": 8.1}, "PBEsol against r²SCAN+rVV10": {"on_each_member's_sign": {"agree": 3, "disagree": 0}, "on_each_pair's_order": {"agree": 3, "disagree": 0}, "mean_difference": -3.9, "mean_absolute_difference_as_percent_of_the_mean_size": 6.8, "mean_absolute_difference_in_changes_between_members_as_percent_of_their_mean_size": 3.3}, "HSE06 against r²SCAN+rVV10": {"on_each_member's_sign": {"agree": 3, "disagree": 0}, "on_each_pair's_order": {"agree": 3, "disagree": 0}, "mean_difference": -2.97, "mean_absolute_difference_as_percent_of_the_mean_size": 5.1, "mean_absolute_difference_in_changes_between_members_as_percent_of_their_mean_size": 6.0}, "LDA against r²SCAN+rVV10": {"on_each_member's_sign": {"agree": 2, "disagree": 0}, "on_each_pair's_order": {"agree": 1, "disagree": 0}, "mean_difference": -7.75, "mean_absolute_difference_as_percent_of_the_mean_size": 11.7, "mean_absolute_difference_in_changes_between_members_as_percent_of_their_mean_size": 23.9}}}, {"quantity": "the barrier to uniform reversal across the cation planes, in meV per formula unit", "methods_and_checks": ["DFT, from structures that the learned potential PET-MAD proposed. Each semilocal functional has its own relaxations, and any other method is a single point on those of r²SCAN+rVV10. A barrier is its top over the starting state, so it leaves out the larger climb from any lower structure on the way. Barriers have no measured values. The nearest checks against measurements follow, for r²SCAN+rVV10. The steepest slope of a uniform reversal's energy against its polarisation, on the route where it's least, against the coercive fields along c of (111) HfO2 films with Ce, Y or Zr: 7.7 times as large on 5 values (mark 50%). This missed our marks. Films switch by nuclei and moving walls."], "members": [{"member": "n = 0 (Hf24Zr8O64)", "r²SCAN+rVV10": 157.8, "r²SCAN": 171.6, "PBEsol": 161.3, "LDA": 157.1, "HSE06": 190.7}, {"member": "n = 1 (Hf23Zr7Gd2O63)", "r²SCAN+rVV10": 151.1, "r²SCAN": 162.6, "PBEsol": 152.5, "LDA": 150.1, "HSE06": 179.9}, {"member": "n = 2 (Hf21Zr7Gd4O62)", "r²SCAN+rVV10": 171.4, "r²SCAN": 180.0, "PBEsol": 168.3, "LDA": 169.2, "HSE06": 195.8}], "agreement": {"margin": 2.0, "all methods": {"on_each_member's_sign": {"agree": 3, "disagree": 0}, "on_each_pair's_order": {"agree": 3, "disagree": 0}}, "r²SCAN against r²SCAN+rVV10": {"on_each_member's_sign": {"agree": 3, "disagree": 0}, "on_each_pair's_order": {"agree": 3, "disagree": 0}, "mean_difference": 11.3, "mean_absolute_difference_as_percent_of_the_mean_size": 7.1, "mean_absolute_difference_in_changes_between_members_as_percent_of_their_mean_size": 25.6}, "PBEsol against r²SCAN+rVV10": {"on_each_member's_sign": {"agree": 3, "disagree": 0}, "on_each_pair's_order": {"agree": 3, "disagree": 0}, "mean_difference": 0.6, "mean_absolute_difference_as_percent_of_the_mean_size": 1.7, "mean_absolute_difference_in_changes_between_members_as_percent_of_their_mean_size": 32.5}, "LDA against r²SCAN+rVV10": {"on_each_member's_sign": {"agree": 3, "disagree": 0}, "on_each_pair's_order": {"agree": 3, "disagree": 0}, "mean_difference": -1.3, "mean_absolute_difference_as_percent_of_the_mean_size": 0.8, "mean_absolute_difference_in_changes_between_members_as_percent_of_their_mean_size": 7.4}, "HSE06 against r²SCAN+rVV10": {"on_each_member's_sign": {"agree": 3, "disagree": 0}, "on_each_pair's_order": {"agree": 3, "disagree": 0}, "mean_difference": 28.7, "mean_absolute_difference_as_percent_of_the_mean_size": 17.9, "mean_absolute_difference_in_changes_between_members_as_percent_of_their_mean_size": 41.9}}}, {"quantity": "the barrier on the lowest free path found, in meV per formula unit", "methods_and_checks": ["DFT, from structures that the learned potential PET-MAD proposed. Each semilocal functional has its own relaxations, and any other method is a single point on those of r²SCAN+rVV10. A barrier is its top over the starting state, so it leaves out the larger climb from any lower structure on the way. On a free path the rows of atoms needn't reverse in step, so its barrier depends on the cell's size. The main method is r²SCAN+rVV10. The other methods have only the saddle that is highest in the main one. Barriers have no measured values. The nearest checks against measurements follow, for r²SCAN+rVV10. The steepest slope of a uniform reversal's energy against its polarisation, on the route where it's least, against the coercive fields along c of (111) HfO2 films with Ce, Y or Zr: 7.7 times as large on 5 values (mark 50%). This missed our marks. Films switch by nuclei and moving walls."], "members": [{"member": "n = 0 (Hf24Zr8O64)", "r²SCAN+rVV10": 58.7, "r²SCAN": 63.3, "PBEsol": 58.1, "LDA": 57.7}, {"member": "n = 1 (Hf23Zr7Gd2O63)", "r²SCAN+rVV10": 47.0, "r²SCAN": 52.3, "PBEsol": 47.8, "LDA": 46.4, "HSE06": 59.4}, {"member": "n = 2 (Hf21Zr7Gd4O62)", "note": "Its rows are in step at its top. Its own record lists a doubt. In LDA no saddle was found near the free path's top, so it has no value there.", "r²SCAN+rVV10": 37.3, "r²SCAN": 37.6, "PBEsol": 34.3, "HSE06": 35.3}]}, {"quantity": "the polarisation that reverses by the tetragonal structure, in μC/cm²", "methods_and_checks": ["DFT, from structures that the learned potential PET-MAD proposed. Each semilocal functional has its own relaxations, and any other method is a single point on those of r²SCAN+rVV10. The nearest checks against measurements follow, for r²SCAN+rVV10. The polarisation by the tetragonal route, against spontaneous ones inferred from Y-doped HfO2 films: 12% off on 3 values (mark 20%). This met our marks. That polarisation, against √3 times the remanent one of (111) HfO2 films with Ce, Y or Zr: 2.1 times as large on 5 values (mark 20%); the changes are 46% off; 2 of 2 go the right way. This missed our marks. A remanent value counts only the part of a film that is polar and switches."], "members": [{"member": "n = 0 (Hf24Zr8O64)", "r²SCAN+rVV10": 53.8, "r²SCAN": 52.1, "PBEsol": 54.4, "LDA": 56.7}, {"member": "n = 1 (Hf23Zr7Gd2O63)", "r²SCAN+rVV10": 49.0, "r²SCAN": 47.3, "PBEsol": 49.4, "LDA": 51.4}, {"member": "n = 2 (Hf21Zr7Gd4O62)", "note": "Its own record lists a doubt. In LDA, the reversed state of the route by the tetragonal structure relaxed to a structure nearer to the tetragonal phase.", "r²SCAN+rVV10": 36.7, "r²SCAN": 35.7, "PBEsol": 37.1}], "agreement": {"margin": 0.3, "all methods": {"on_each_member's_sign": {"agree": 3, "disagree": 0}, "on_each_pair's_order": {"agree": 3, "disagree": 0}}, "r²SCAN against r²SCAN+rVV10": {"on_each_member's_sign": {"agree": 3, "disagree": 0}, "on_each_pair's_order": {"agree": 3, "disagree": 0}, "mean_difference": -1.47, "mean_absolute_difference_as_percent_of_the_mean_size": 3.2, "mean_absolute_difference_in_changes_between_members_as_percent_of_their_mean_size": 4.1}, "PBEsol against r²SCAN+rVV10": {"on_each_member's_sign": {"agree": 3, "disagree": 0}, "on_each_pair's_order": {"agree": 3, "disagree": 0}, "mean_difference": 0.467, "mean_absolute_difference_as_percent_of_the_mean_size": 1.0, "mean_absolute_difference_in_changes_between_members_as_percent_of_their_mean_size": 1.2}, "LDA against r²SCAN+rVV10": {"on_each_member's_sign": {"agree": 2, "disagree": 0}, "on_each_pair's_order": {"agree": 1, "disagree": 0}, "mean_difference": 2.65, "mean_absolute_difference_as_percent_of_the_mean_size": 5.2, "mean_absolute_difference_in_changes_between_members_as_percent_of_their_mean_size": 10.4}}}, {"quantity": "the polarisation that reverses across the cation planes, in μC/cm²", "methods_and_checks": ["DFT, from structures that the learned potential PET-MAD proposed. Each semilocal functional has its own relaxations, and any other method is a single point on those of r²SCAN+rVV10. The nearest checks against measurements follow, for r²SCAN+rVV10. The polarisation by the tetragonal route, against spontaneous ones inferred from Y-doped HfO2 films: 12% off on 3 values (mark 20%). This met our marks. That polarisation, against √3 times the remanent one of (111) HfO2 films with Ce, Y or Zr: 2.1 times as large on 5 values (mark 20%); the changes are 46% off; 2 of 2 go the right way. This missed our marks. A remanent value counts only the part of a film that is polar and switches."], "members": [{"member": "n = 0 (Hf24Zr8O64)", "r²SCAN+rVV10": 67.8, "r²SCAN": 68.9, "PBEsol": 67.3, "LDA": 67.1}, {"member": "n = 1 (Hf23Zr7Gd2O63)", "r²SCAN+rVV10": 66.4, "r²SCAN": 67.7, "PBEsol": 66.5, "LDA": 66.4}, {"member": "n = 2 (Hf21Zr7Gd4O62)", "r²SCAN+rVV10": 69.4, "r²SCAN": 69.9, "LDA": 70.6}]}]}